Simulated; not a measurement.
{"film": "amorphous Ga₂O₃", "defect": "one added H", "method": "Plane-wave PAW DFT in VASP 6.6.1, with the potentials In_d, Ga_d_GW, Zn, O and H, at 450 eV, in a periodic amorphous cell of about 72 metal atoms, made self-consistent at the one k-point (¼, ¼, ¼). Each run begins with a rough one in PBEsol, which in a charged cell gives a BRMIX warning, as it starts from neutral atoms. Every run is a single point at a structure that r²SCAN relaxed in our DFT code, in a cell that a learned potential had quenched. A defect's structure is a minimum from a search about one site. It needn't be the lowest there, nor its charge the stable one. The cell has one defect for about 100 O, and a uniform background cancels any charge. Its O are matched to the perfect film's by the least movement, which also names any vacant site, and a distance from the defect is from the nearest of that site and its H. r²SCAN and LAK are meta-GGAs, and HSE06 is a screened hybrid. A quadrupole coupling, as NMR sees it, is C_Q = eQV_zz/h, where V_zz is the largest principal value in size of the electric field gradient at the nucleus, with the atoms at rest and no spin. η is that tensor's asymmetry, from 0 to 1, and near 1 the sign of C_Q means little. Q is 2.85783 for ²H, −25.58 for ¹⁷O, 772 for ¹¹⁵In, 107 for ⁷¹Ga and 122 for ⁶⁷Zn, in mb (Pyykkö, Mol. Phys. 116, 1328, 2018), the last good to 8%. The cores are frozen, so their polarisation is left out. The atoms described are any H, any hydroxyl's O, the nearest metal to any H on metal and, where electrons are trapped, the nearby metal or pair of metals whose spheres gain most s electrons in r²SCAN. Beside an H, those must also match the metals that hold the electrons in our DFT code. If that leaves no O or no metal, the most changed one is added, which is that within 4 Å whose 1s level the defect moves most, up or down. In, Ga and Zn count as bonded to O within 2.65, 2.35 and 2.5 Å, and to H within 2.45, 2.2 and 2.25, and H to O within 1.3.", "film's_making": "The film is modelled by 8 cubic, periodic and stoichiometric cells of 180 atoms, with no surface and no hydrogen of their own. A learned potential cooled each from a melt, at 10 K/ps from 1,900 to 700 K, at no pressure. r²SCAN relaxed the cells to zero pressure, though a cube keeps a shear stress of about 1 GPa, and aged them: it put a vacancy (neutral, and +2) or a proton at each O, or a hydride beside each metal atom, relaxed, undid that and relaxed again, and kept any form that was over 0.04 eV lower with no O–O or metal–metal bond. A wider search can still find lower ones. A sputtered or ALD film isn't made so, and its structure may differ.", "known_errors": "Against PySCF's r²SCAN with all electrons in 11 small molecules, the gradients at In, Ga and Zn were on average 10 to 12% too small with the usual potentials, and 2 to 4% with semicore ones, which free the next s and p shells. With either they were about 4% too small at O, and 3% too large at H. In four cells of amorphous InGaZnO₄, semicore potentials raised In's by 10%, Ga's by 9% and Zn's by 4%. No value here is corrected for that. In five defects' cells with the usual potentials, a cutoff of 600 eV or four k-points moved an element's in r²SCAN by under 1% on average. No larger cell was tried, and no second code has repeated a film.", "lab_check": "Against seven measured couplings of Zn, Ga and O in crystalline oxides and hydroxides, r²SCAN's median miss was 20%, which misses our bar of 15%, LAK's 20% and HSE06's 18%. r²SCAN's were 20 to 26% too small at three Ga, 43% at the one Zn, and up to 17% too large at three O. With semicore potentials, which we tried afterwards, its median miss was 18%. We found none at In or H, or in a film.", "series": "Quadrupole couplings: added H atoms in amorphous Ga₂O₃", "cell": {"name": "cell 8, site 156", "atoms_with_no_defect": "Ga72 O108", "side_Å": 12.96, "film's_density_g/cm³": 5.26}, "charge": "−1", "hydrogen_is": "a hydroxyl", "atoms_within_4_Å_of_the_defect_or_described_below,_by_their_numbers_in_this_cell,_xyz_in_Å": "H 180: 0.00 0.00 0.00; O 91: -0.79 -0.18 -0.56; O 164: 0.94 0.34 1.36; Ga 21: -0.60 0.48 -2.32; O 159: 0.20 -2.45 0.62; Ga 14: -1.56 -1.99 -0.23; Ga 39: 1.17 -1.47 1.88; Ga 63: -1.30 2.40 0.12; O 110: -1.72 1.45 1.63; Ga 68: -0.47 0.60 2.71; O 139: -0.66 2.23 -1.65; O 116: 1.15 0.00 -2.63; Ga 2: 2.44 1.35 0.91; O 90: 2.11 2.03 -0.86; O 156: -2.29 -1.54 1.50; O 150: -0.15 -1.19 3.17; O 165: 0.17 3.45 0.51; O 72: 3.71 0.17 0.49; Ga 29: 2.69 1.19 -2.37; O 103: -1.94 -0.38 -3.25; Ga 57: 0.99 3.50 -1.20; Ga 50: -3.06 -1.57 -2.23", "about_this_form": ["Its H is bonded as at charge +1, and metals nearby trap the two further electrons. Except in Ga-rich films with no In, such forms nearly always lie over their site's form at +1 in HSE06, even with the Fermi level at the conduction edge."], "nuclei": [{"nucleus": "²H of atom 180", "is": "a hydroxyl's H", "neighbours_(and_how_many_O_each_metal_has)": "nearest O at 0.987 and 1.69 Å; its O has Ga at 1.89 Å (5 O), Ga at 1.99 Å (4 O)", "C_Q_MHz": {"r²SCAN": 0.222, "LAK": 0.22, "HSE06": 0.223}, "η": {"r²SCAN": 0.08, "LAK": 0.09, "HSE06": 0.08}}, {"nucleus": "¹⁷O of atom 91", "is": "a hydroxyl's O", "neighbours_(and_how_many_O_each_metal_has)": "Ga at 1.89 Å (5 O), Ga at 1.99 Å (4 O); H at 0.987 Å", "from_the_defect_Å": 0.99, "in_the_perfect_film": "Ga at 1.82 Å (4 O), Ga at 1.90 Å (4 O), Ga at 1.99 Å (5 O)", "moved_from_there_Å": 1.47, "in_the_perfect_film_in_r²SCAN": {"C_Q_MHz": 5.09, "η": 0.17}, "C_Q_MHz": {"r²SCAN": -5.09, "LAK": -5.3, "HSE06": -5.14}, "η": {"r²SCAN": 0.9, "LAK": 0.78, "HSE06": 0.93}}, {"nucleus": "⁷¹Ga of atom 50", "is": "a metal with a share of the trapped electrons", "neighbours": "O at 1.89, 1.89 and 1.93 Å; nearest metal Ga at 2.54 Å", "from_the_defect_Å": 4.1, "in_the_perfect_film": "O at 1.82, 1.83, 1.84 and 1.90 Å; nearest metal Ga at 2.88 Å", "moved_from_there_Å": 0.35, "s_electrons_gained_in_r²SCAN": 0.11, "in_the_perfect_film_in_r²SCAN": {"C_Q_MHz": 18.8, "η": 0.58}, "C_Q_MHz": {"r²SCAN": -23.8, "LAK": -25.3, "HSE06": -25.1}, "η": {"r²SCAN": 0.48, "LAK": 0.45, "HSE06": 0.46}}, {"nucleus": "⁷¹Ga of atom 14", "is": "a metal with a share of the trapped electrons", "neighbours": "O at 1.93, 1.99, 2.00 and 2.01 Å; nearest metal Ga at 2.54 Å", "from_the_defect_Å": 2.54, "in_the_perfect_film": "O at 1.82, 1.83, 1.88 and 1.90 Å; nearest metal Ga at 3.07 Å", "moved_from_there_Å": 0.5, "s_electrons_gained_in_r²SCAN": 0.05, "in_the_perfect_film_in_r²SCAN": {"C_Q_MHz": -16.4, "η": 0.93}, "C_Q_MHz": {"r²SCAN": 21.9, "LAK": 22.5, "HSE06": 22.4}, "η": {"r²SCAN": 0.67, "LAK": 0.75, "HSE06": 0.72}}], "other_atoms_within_4_Å": {"columns": "the atom (and its neighbours), its distance from the defect in Å, C_Q in MHz in the perfect film in r²SCAN, the same here in r²SCAN, LAK and HSE06, and η here in r²SCAN", "rows": ["O 164 (Ga3) 1.69 4.60 3.85 3.68 3.99 0.43", "Ga 21 (5 O) 2.45 21.6 -10.2 -10.3 -10.7 0.79", "O 159 (Ga3) 2.53 5.45 5.40 5.03 5.62 0.69", "Ga 39 (4 O) 2.66 -13.2 -14.6 -14.6 -15.2 0.71", "Ga 63 (4 O) 2.73 14.8 24.5 24.6 25.2 0.33", "O 110 (Ga3) 2.78 4.68 5.50 5.19 5.67 0.37", "Ga 68 (5 O) 2.81 16.1 20.0 20.1 20.5 0.34", "O 139 (Ga4, was Ga3) 2.85 5.51 3.89 3.70 4.00 0.44", "O 116 (Ga3) 2.87 4.65 3.95 3.73 4.07 0.34", "Ga 2 (4 O) 2.94 20.1 20.2 20.4 20.7 0.96", "O 90 (Ga3) 3.05 6.07 5.86 5.49 6.07 0.37", "O 156 (Ga3) 3.14 5.51 5.62 5.40 5.72 0.53", "O 150 (Ga3) 3.39 4.01 3.98 3.71 4.12 0.08", "O 165 (Ga3) 3.49 5.18 4.56 4.24 4.76 0.75", "O 72 (Ga2) 3.75 -5.69 -5.69 -5.29 -5.96 0.26", "Ga 29 (5 O) 3.78 -26.4 -21.8 -22.0 -22.6 0.99", "O 103 (Ga3) 3.81 4.00 4.85 4.43 5.09 0.16", "Ga 57 (5 O, was 4 O) 3.83 -21.7 -18.6 -18.7 -19.5 0.80"]}, "run_times": ["r²SCAN ground state, with core levels and field gradients, in VASP, 2 runs (180 to 181 atoms): 646 to 736 s each on 16 vCPUs (AMD EPYC).", "LAK ground state, with core levels and field gradients, in VASP (181 atoms): 483 s on 16 vCPUs (Intel Xeon).", "HSE06 ground state, with core levels and field gradients, in VASP (181 atoms): 4,267 s on 16 vCPUs (AMD EPYC)."]}